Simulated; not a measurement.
{"formula": "La5Al9", "space_group": "R-3m", "property": "plasma frequency and Fermi velocity", "method": {"name": "r²SCAN", "program": "The DFT code and BoltzTraP2 26.3.1", "known_error": "In our tests on 28 metals, its plasma frequencies missed the measured ones by 13% in the median and were mostly too high, most of all in the magnets Fe and FeSn, at 1.7 and 2.6 times the measured."}, "notes": ["BoltzTraP2 interpolated the bands from 564 irreducible k-points. The sums over the Fermi surface are at 300 K, without spin–orbit coupling. The plasma frequency is Drude's, unscreened. All electrons are taken to have one mean free path λ, which isn't calculated. Correlations that make electrons heavier are left out.", "These are the figures of the magnetic order that is given, and can change much with that order."], "caution": "The crystal's structure or ground state is in some doubt; see the notes after the results.", "values": {"plasma_frequency_eV": 2.66, "rms_fermi_velocity_1e5_m_per_s": 3.03, "resistivity_times_mean_free_path_1e-16_ohm_m2": 23.5, "lowest_plasma_frequency_eV": 2.51, "highest_plasma_frequency_eV": 2.73, "resistivity_times_mean_free_path_along_best_axis_1e-16_ohm_m2": 22.8, "resistivity_times_mean_free_path_along_worst_axis_1e-16_ohm_m2": 25.0, "spin_polarisation_of_current_percent": 10}, "structure": {"cell": {"a": 5.719, "c": 35.007}, "sites": [["La", "3a", 0, 0, 0], ["La", "6c", 0, 0, 0.1842], ["La", "6c", 0, 0, 0.2837], ["Al", "3b", 0, 0, 0.5], ["Al", "6c", 0, 0, 0.3721], ["Al", "18h", 0.1618, 0.8382, 0.0995]], "relaxed_in": "r²SCAN", "starting_structure": "a calculated one, made by putting other elements into a structure from the Materials Project or the Crystallography Open Database and relaxing it with the learned potential PET-OMat"}, "ground_state": {"method": "r²SCAN", "program": "dft", "energy_above_hull_meV_per_atom": 18, "magnetic_order": "ferromagnetic", "kind_of_order_is_decided_in_this_method": false}, "notes_on_the_results": {"notes": ["The plasma frequency is 2.73 eV in the ab plane and 2.51 along c, with a root mean square of 2.66.", "The resistivity times λ is 22.8 × 10⁻¹⁶ Ω m² in the ab plane and 25.0 along c, with a harmonic mean of 23.5.", "The mean plasma frequency is 1.97 eV for the majority spin and 1.79 eV for the minority spin, which add in squares. In these sums the two spins have 0.29 and 0.41 states per eV and atom, with root-mean-square velocities of 3.50 and 2.66 × 10⁵ m/s. With one relaxation time, the current's spin polarisation is 10%, in favour of the majority spin.", "The remaining notes are on the crystal's structure and ground state.", "The magnetic order is undecided, since the lowest states are too close to rank with confidence. DFT often gives a metal weak moments that the real one lacks, so this one's may not be real."]}, "run_times": {"this_property": ["r²SCAN single point with band energies, 7 runs (14 atoms, 338 k-points, spin-polarised): from 20 s (bands at 35 k-points) to 81 s (bands at 320 k-points) on 16 vCPUs (AMD EPYC), summing to 6.3 min.", "BoltzTraP2, band interpolation and Boltzmann transport, 4 runs (14 atoms): from 4 s (13 bands, 35 irreducible k-points) to 5 s (14 bands, 564 irreducible k-points) on 4 vCPUs (Intel Xeon), summing to 17 s.", "Together these used 1.7 vCPU-hours."]}}